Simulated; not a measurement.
{"formula": "Tl2PdBrCl3", "space_group": "Amm2", "property": "spin–orbit splittings at the band edges", "method": {"name": "r²SCAN with spin–orbit coupling", "program": "dft", "known_error": "In our tests on 11 semiconductors with no atom heavier than tellurium, r²SCAN's split-off energies were typically 5% under the measured ones (in Carrier and Wei, arXiv:cond-mat/0403409), while its gaps are usually too narrow, and its spin splittings have had only one test against measurement (Sakano et al., arXiv:1205.3005)."}, "notes": ["The bands, and so the gap, were made self-consistent with spin–orbit coupling, with no atom moved.", "Coordinates of k are in the reciprocal axes of the conventional cell."], "caution": "The crystal's structure or ground state is in some doubt; see the notes after the results.", "values": {"r²SCAN_gap_without_the_coupling_eV": 0.88, "r²SCAN_gap_with_the_coupling_eV": 0.86, "valence_top_at": "Γ", "conduction_bottom_at": "zone-boundary point k = (0, 1, 0)", "valence_spin_splitting_meV": 0, "valence_spin_splitting_coefficient_α_eV_Å": "under 0.05", "conduction_spin_splitting_meV": 0, "conduction_spin_splitting_coefficient_α_eV_Å": "under 0.05"}, "structure": {"cell": {"a": 4.167, "b": 10.334, "c": 9.893}, "sites": [["Tl", "4d", 0, 0.2417, 0], ["Pd", "2b", 0.5, 0, 0.2513], ["Br", "2b", 0.5, 0, 0.498], ["Cl", "2b", 0.5, 0, 0.0157], ["Cl", "4e", 0.5, 0.2239, 0.2508]], "relaxed_in": "r²SCAN+rVV10", "starting_structure": "a calculated one from the Open Quantum Materials Database"}, "ground_state": {"method": "r²SCAN+rVV10", "program": "dft", "energy_above_hull_meV_per_atom": 12, "magnetic_order": "none"}, "notes_on_the_results": {"notes": ["Without the coupling, neither edge is a threefold level that lies clear of the other bands, so no split-off energy is given.", "Spins at the valence edge: the band's two branches lie within 1 meV of each other. Near Γ they have no splitting that is linear in k, or one with a coefficient under 0.05 eV Å. The fit gives about 0.014, which is too small to be resolved here.", "Spins at the conduction edge: the band's two branches lie within 1 meV of each other. Near the zone-boundary point k = (0, 1, 0) they have no splitting that is linear in k, or one with a coefficient under 0.05 eV Å. The fit gives about 0.024, which is too small to be resolved here.", "The remaining notes are on the crystal's structure and ground state.", "In our tests on compounds of Rh, Ir, Pd, Pt or Au with oxygen or a halogen, so narrow a gap in r²SCAN+rVV10 was typically 45 to 65% narrower than HSE06's, which may itself be too wide."]}, "run_times": {"this_property": ["r²SCAN single point, 2 runs (7 atoms): 11 s (48 k-points) and 22 s (180 k-points) on 4 vCPUs (Intel Xeon).", "r²SCAN single point with band energies, 3 runs (7 atoms, 120 k-points): from 18 s (bands at 15 k-points) to 42 s (bands at 121 k-points) on 4 vCPUs (Intel Xeon), summing to 83 s.", "r²SCAN+SOC single point with band energies (7 atoms, 72 k-points, with a search for the band edges over many further k-points): 32 s on 16 vCPUs (Intel Xeon).", "Together these used 16 vCPU-minutes."]}}